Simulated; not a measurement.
{"material": "amorphous Si₆₁Zr₃₉ oxide", "nominal_atomic_percent": {"O": 66.67, "Si": 20.33, "Zr": 13.0}, "how_its_cells_were_made": "The learned potential PET-MAD-S 1.6 cooled 6 melts of about 100 atoms (starting temperature 3700 to 4200 K) at 82 to 93 K/ps, with its pressure corrected to DFT's, to 45% of their starting temperature, and then to 300 K in a few ps. VASP, in r²SCAN+rVV10 without spin, then relaxed each glass's atoms and volume at 0 K. Springs kept the hot anions from pairing. So fast a quench leaves more disorder than a real glass has, and the composition may really crystallise or unmix.", "cell": "Number 5 of 6. One cell's values scatter about the glass's.", "atoms_in_the_cell": {"O": 66, "Si": 20, "Zr": 13}, "structure": {"method": "A learned potential's quench, last relaxed in r²SCAN+rVV10 by our DFT code.", "cubic_cell_side_angstrom": 11.143, "positions_angstrom": {"O": [[1.91, 11.04, 2.61], [1.11, 10.64, 5.9], [7.82, 11.05, 5.1], [7.31, 6.35, 7.36], [8.34, 5.35, 4.2], [8.94, 1.6, 9.7], [10.96, 0.46, 0.49], [6.67, 8.92, 0.57], [4.74, 6.91, 4.83], [0.64, 4.12, 5.7], [1.76, 5.95, 7.58], [5.74, 4.45, 4.77], [1.81, 7.32, 9.78], [3.72, 10.62, 4.99], [6.88, 3.1, 10.74], [1.95, 6.39, 4.89], [8.16, 10.19, 9.97], [0.1, 3.35, 8.77], [8.79, 0.06, 7.6], [10.04, 9.31, 5.16], [10.92, 6.53, 0.73], [8.95, 7.89, 10.84], [5.04, 0.39, 1.45], [9.42, 4.43, 7.2], [10.74, 6.02, 8.94], [2.89, 3.96, 8.85], [9.82, 1.49, 5.64], [3.09, 2.47, 4.13], [6.42, 10.23, 3.06], [4.78, 6.72, 7.92], [3.04, 10.56, 7.66], [4.37, 3.78, 10.85], [1.07, 5.23, 2.59], [0.51, 8.29, 7.7], [6.55, 0.81, 8.82], [0.64, 2.11, 3.95], [8.57, 6.37, 1.78], [10.39, 6.81, 5.78], [9.29, 2.68, 3.4], [6.17, 5.51, 9.76], [7.46, 8.19, 4.52], [3.67, 5.27, 3.21], [3.28, 4.32, 5.99], [6.77, 8.02, 9.26], [1.77, 4.71, 0.04], [2.84, 8.39, 6.14], [10.13, 0.15, 3.29], [7.4, 2.07, 6.69], [5.76, 3.32, 8.47], [1.98, 1.69, 6.73], [9.25, 2.81, 0.77], [9.02, 4.28, 9.8], [6.18, 6.15, 2.79], [2.29, 7.0, 1.16], [1.04, 9.15, 0.38], [4.28, 8.58, 2.89], [4.87, 1.64, 6.77], [0.71, 0.32, 8.62], [7.41, 3.98, 2.17], [1.19, 8.59, 3.53], [9.78, 8.73, 2.08], [7.52, 1.28, 1.99], [5.26, 9.3, 6.47], [5.69, 1.61, 3.81], [2.05, 2.23, 10.65], [3.64, 8.89, 11.08]], "Si": [[8.09, 0.32, 9.02], [1.63, 0.2, 7.3], [6.14, 0.67, 2.61], [0.85, 6.96, 8.51], [5.73, 3.97, 9.96], [6.28, 6.64, 8.55], [8.34, 2.67, 2.12], [7.63, 8.72, 10.42], [7.67, 5.48, 2.76], [2.79, 3.67, 10.41], [9.59, 7.4, 1.1], [8.45, 0.87, 6.22], [3.71, 9.77, 6.41], [10.1, 4.55, 8.64], [5.11, 5.61, 3.86], [1.15, 5.76, 1.08], [10.27, 1.6, 4.07], [6.12, 1.93, 7.72], [8.45, 2.97, 10.52], [2.2, 8.18, 11.07]], "Zr": [[2.65, 7.33, 3.28], [0.53, 8.3, 5.65], [2.12, 0.65, 4.37], [4.78, 2.75, 5.13], [5.66, 8.89, 4.56], [0.29, 1.52, 10.1], [8.72, 9.67, 3.9], [3.44, 6.39, 6.54], [8.74, 5.88, 6.03], [1.68, 3.62, 7.29], [1.84, 4.23, 4.21], [0.28, 10.24, 1.85], [4.97, 9.57, 1.25]]}}, "density": {"method": "The volume that VASP's r²SCAN+rVV10 gave after the learned potential's quench.", "known_error": "It was 4% from the measured density (root mean square) in 45 oxide glasses and dense films.", "g_per_cm3": 3.37}, "thermal_conductivity": {"method": "Calculated by the harmonic theory of Allen and Feldman, in r²SCAN+rVV10 without spin, by our plane-wave PAW DFT code. That relaxed the cell's atoms again at its volume, to 0.003 eV/Å, and found its force constants by perturbation theory, at 500 eV and Γ. They were interpolated to 4×4×4 wavevectors, with the long-ranged forces of the Born charges. A mode's diffusivity sums its couplings to the others by the heat flux, and we gave that sum's delta function a Gaussian's standard deviation of 1.4 meV, which is four spacings of the lower half of the modes. The modes have Bose–Einstein statistics, and the structure is frozen at every temperature. Anharmonicity, the long free paths of sound waves, any electrons' heat and a film's interfaces are left out.", "known_error": "It usually reads low, and it failed its check on films. For about 55 bulk oxide glasses at room temperature, it gave a median 0.8 of the measured value, and 0.65 to 1.1 for eight in ten. About a quarter of those were measured as diffusivities, which we multiplied by our own heat capacities. For 19 oxide and nitride films the median was 0.8 too, but that range was 0.5 to 1.6, and it predicted the changes between one laboratory's films no better than assuming none. In–Zn and In–Ga–Zn oxides read 0.45 to 0.75, and no oxide of Hf or Zr could be checked. Other temperatures are nearly unchecked, and the cold values can be much lower still, as Si₃N₄'s was at 100 K.", "at_300_k_w_per_m_k": 0.735, "along_x_y_and_z_at_300_k_w_per_m_k": [0.691, 0.784, 0.73], "by_temperature_w_per_m_k": {"100 K": 0.394, "150 K": 0.527, "200 K": 0.618, "250 K": 0.685, "300 K": 0.735, "400 K": 0.803, "500 K": 0.846, "600 K": 0.874}}, "dielectric_response": {"method": "Perturbation theory in r²SCAN+rVV10 by our DFT code, on a shifted 2×2×2 mesh, with the ions' part from the harmonic modes at Γ. One soft mode can dominate that part in a cell.", "known_error": "These weren't themselves checked against measurements. In 356 oxide cells both constants were a median 2% above those of a method in VASP, whose static constant erred by about 25% against measured oxides. That one was 1.6 to 1.8 times too high for five of nine films with much La or Zr, and only 0.4 to 0.6 of the four highest measured constants, those of Nb₂O₅, SrTa₂O₆, LaLuO₃ and a bismuth borate.", "electronic_dielectric_constant": 2.93, "static_dielectric_constant": 9.96, "mean_born_charges_e": {"O": -1.94, "Si": 3.46, "Zr": 4.54}}, "run_times": ["r²SCAN+rVV10 relaxation, perturbation theory with a field and Allen–Feldman sums in our DFT code (99 atoms): 538 s on 16 vCPUs (AMD EPYC)."]}